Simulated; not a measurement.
{"formula": "YFe4P12", "space_group": "Im-3", "property": "surface energy and work function", "of": {"face": "(2 1 1)", "terminations": ["P, with FeP2 (out of Fe2P2) at 0.94 Å and P at 1.42 Å beneath it as cut", "P, with Fe (out of Fe2P2) at 0.17 Å, P at 0.34 Å, P at 0.65 Å and P at 1.29 Å beneath it as cut"]}, "method": {"name": "r²SCAN on a slab", "program": "dft", "known_error": "In our r²SCAN tests, work functions were 0.2 eV too low on average and up to 0.7 (37 faces of 16 crystals), and five elements' mean surface energies within 21% of measurement; compounds' are untested."}, "notes": ["The slab has no spin, so any moment that Fe would take up at the face is left out.", "The surface stress is rough: in our test on one face of a metal, it went from 0.8 to 1.9 N/m with the mesh and the thickness.", "The cut isn't flat, but goes round some atoms.", "The slab's two sides differ, so its energy and stress are their means, and any pair of numbers is in the order of the terminations.", "The slab is bare and stoichiometric. A learned potential (PET-OMat) chose its cut and starting positions, from which r²SCAN relaxed it, with its middle held. A reconstruction may have been missed, and no other thickness was tried.", "The remaining notes are on the crystal's structure and ground state.", "r²SCAN puts the magnetic metals Cr, Fe and Co too low in energy beside many of their compounds, so one that has been made can seem unstable, most of all where that element is among its competing phases."], "values": {"mean_surface_energy_J_per_m2": 1.85, "work_function_eV": [4.76, 4.75], "mean_tensile_surface_stress_averaged_over_directions_N_per_m": 0.1, "outer_atoms_move_out_from_slab_middle_A": [{"P": -0.15}, {"P": -0.2}]}, "structure": {"cell": {"a": 7.757}, "sites": [["Y", "2a", 0, 0, 0], ["Fe", "8c", 0.25, 0.25, 0.25], ["P", "24g", 0, 0.1499, 0.3521]], "relaxed_in": "r²SCAN", "starting_structure": "a calculated one from the Materials Cloud three-dimensional crystals database, as copied in the data set Massive Atomic Diversity", "slab": {"atoms": 68, "thickness_A": 12.7, "surface_cell": {"a": 6.72, "b": 10.97, "gamma": 90.0}}}, "ground_state": {"method": "r²SCAN", "program": "dft", "energy_above_hull_meV_per_atom": 31, "magnetic_order": "none"}, "notes_on_the_results": {"notes": ["The cut breaks 10.9 Fe–P (2.23 Å), 9.5 Y–P (2.97 Å) and 5.4 P–P (2.29 to 2.33 Å) bonds per nm², for the two new faces together.", "Another cut of this face gives 1.78 J/m², as the mean of its two sides."]}, "run_times": {"this_property": ["The learned potential PET-OMat, first guess at the structure, which DFT may not use (17 atoms): 9 s on 4 vCPUs (AMD EPYC).", "The learned potential PET-OMat, screening and relaxations of candidate slabs, 4 runs: from 65 s to 3.2 min (both of those: at most 112 atoms, 1 face) on 16 vCPUs, summing to 10 min.", "r²SCAN relaxation in a fixed cell, 4 runs (cell with vacuum): from 42 s (51 atoms, 25 k-points, 6 steps) to 4.8 min (68 atoms, 24 k-points, 11 steps) on 16 vCPUs (AMD EPYC), summing to 10 min.", "r²SCAN single point, 7 runs: from 40 s (17 atoms, 833 k-points) to 3.4 min (68 atoms, 45 k-points, cell with vacuum) on 16 vCPUs (AMD EPYC), summing to 11 min.", "Together these used 8.4 vCPU-hours.", "These runs were for 4 cuts of its faces together."]}}